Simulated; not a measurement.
{"formula": "Ti2Rh2BiSb", "space_group": "Pm", "property": "electric field gradients and quadrupole couplings", "method": {"name": "r²SCAN", "program": "dft", "known_error": "In our tests on 74 crystals, 83 quadrupole couplings of various elements lay typically 10% from the measured ones, and within 25% four times in five, though small ones can be far off."}, "notes": ["The gradients are for atoms at rest. Vzz is the tensor's principal value of largest size. A coupling is the size of eQVzz/h, for the isotope's tabulated quadrupole moment Q (Stone, IAEA, INDC(NDS)-0833, 2021, and for Bi arXiv:2503.19488). A site's number counts its element's sites in the structure's order. The gradients are calculated with harder PAW data than usual, which can change the gradients at elements other than Bi by about a tenth.", "Spin–orbit coupling is left out, which can move the gradients at and beside Bi and Sb. In our tests it moved some heavy elements' by next to nothing, and Bi's in Bi₂Se₃ by over half."], "caution": "Some of these results are doubtful; see the notes after them.", "structure": {"cell": {"a": 10.682, "b": 4.357, "c": 10.698, "beta": 109.5}, "sites": [["Ti", "1a", 0, 0, 0], ["Ti", "1a", 0.2458, 0, 0.7508], ["Ti", "1a", 0.4971, 0, 0.5032], ["Ti", "1a", 0.7474, 0, 0.2573], ["Ti", "1b", 0.1227, 0.5, 0.383], ["Ti", "1b", 0.3723, 0.5, 0.1274], ["Ti", "1b", 0.6205, 0.5, 0.8758], ["Ti", "1b", 0.8745, 0.5, 0.6264], ["Rh", "1a", 0.0021, 0, 0.7515], ["Rh", "1a", 0.2455, 0, 0.5073], ["Rh", "1a", 0.5026, 0, 0.2581], ["Rh", "1a", 0.747, 0, 0.002], ["Rh", "1b", 0.1241, 0.5, 0.1217], ["Rh", "1b", 0.368, 0.5, 0.8728], ["Rh", "1b", 0.6168, 0.5, 0.623], ["Rh", "1b", 0.8732, 0.5, 0.3848], ["Bi", "1a", 0.2477, 0, 0.2547], ["Bi", "1a", 0.4964, 0, 0.0033], ["Bi", "1a", 0.7483, 0, 0.7514], ["Bi", "1b", 0.8741, 0.5, 0.1305], ["Sb", "1a", 0.9971, 0, 0.5032], ["Sb", "1b", 0.1224, 0.5, 0.8755], ["Sb", "1b", 0.3715, 0.5, 0.6273], ["Sb", "1b", 0.6227, 0.5, 0.3788]], "relaxed_in": "r²SCAN", "starting_structure": "a calculated one from the Open Quantum Materials Database"}, "values": {"sites": {"Ti1": {"Vzz_1e21_V_per_m2": 0.37, "asymmetry": 0.81, "isotope": "49Ti", "quadrupole_coupling_size_MHz": 2.23, "highest_NQR_line_MHz": 0.446}, "Ti2": {"Vzz_1e21_V_per_m2": 0.37, "asymmetry": 0.31, "isotope": "49Ti", "quadrupole_coupling_size_MHz": 2.21, "highest_NQR_line_MHz": 0.468}, "Ti3": {"Vzz_1e21_V_per_m2": 0.71, "asymmetry": 0.69, "isotope": "49Ti", "quadrupole_coupling_size_MHz": 4.22, "highest_NQR_line_MHz": 0.858}, "Ti4": {"Vzz_1e21_V_per_m2": -0.34, "asymmetry": 0.22, "isotope": "49Ti", "quadrupole_coupling_size_MHz": 2.02, "highest_NQR_line_MHz": 0.432}, "Ti5": {"Vzz_1e21_V_per_m2": 0.59, "asymmetry": 0.1, "isotope": "49Ti", "quadrupole_coupling_size_MHz": 3.5, "highest_NQR_line_MHz": 0.75}, "Ti6": {"Vzz_1e21_V_per_m2": -0.64, "asymmetry": 0.7, "isotope": "49Ti", "quadrupole_coupling_size_MHz": 3.8, "highest_NQR_line_MHz": 0.772}, "Ti7": {"Vzz_1e21_V_per_m2": 0.29, "asymmetry": 0.91, "isotope": "49Ti", "quadrupole_coupling_size_MHz": 1.71, "highest_NQR_line_MHz": 0.334}, "Ti8": {"Vzz_1e21_V_per_m2": -0.52, "asymmetry": 0.17, "isotope": "49Ti", "quadrupole_coupling_size_MHz": 3.1, "highest_NQR_line_MHz": 0.663}, "Rh1": {"Vzz_1e21_V_per_m2": 2.15, "asymmetry": 0.12}, "Rh2": {"Vzz_1e21_V_per_m2": 2.08, "asymmetry": 0.1}, "Rh3": {"Vzz_1e21_V_per_m2": -2.48, "asymmetry": 0.86}, "Rh4": {"Vzz_1e21_V_per_m2": 0.31, "asymmetry": 0.45}, "Rh5": {"Vzz_1e21_V_per_m2": -2.04, "asymmetry": 0.01}, "Rh6": {"Vzz_1e21_V_per_m2": -2.13, "asymmetry": 0.98}, "Rh7": {"Vzz_1e21_V_per_m2": 2.35, "asymmetry": 0.89}, "Rh8": {"Vzz_1e21_V_per_m2": 2.23, "asymmetry": 0.08}, "Bi1": {"Vzz_1e21_V_per_m2": 2.1, "asymmetry": 0.24, "Vzz_axis": "at 87° to its shortest bond (to Rh)", "isotope": "209Bi", "quadrupole_coupling_size_MHz": 21.4, "highest_NQR_line_MHz": 3.55}, "Bi2": {"Vzz_1e21_V_per_m2": 2.48, "asymmetry": 0.55, "Vzz_axis": "at 81° to its shortest bond (to Rh)", "isotope": "209Bi", "quadrupole_coupling_size_MHz": 25.3, "highest_NQR_line_MHz": 4.12}, "Bi3": {"Vzz_1e21_V_per_m2": -1.39, "asymmetry": 0.25, "Vzz_axis": "at 19° to its shortest bond (to Rh)", "isotope": "209Bi", "quadrupole_coupling_size_MHz": 14.2, "highest_NQR_line_MHz": 2.36}, "Bi4": {"Vzz_1e21_V_per_m2": 3.28, "asymmetry": 0.46, "Vzz_axis": "towards a neighbouring Rh", "isotope": "209Bi", "quadrupole_coupling_size_MHz": 33.5, "highest_NQR_line_MHz": 5.48}, "Sb1": {"Vzz_1e21_V_per_m2": -0.38, "asymmetry": 0.27, "isotope": "121Sb", "quadrupole_coupling_size_MHz": 4.98, "highest_NQR_line_MHz": 1.47}, "Sb2": {"Vzz_1e21_V_per_m2": -1.06, "asymmetry": 0.19, "isotope": "121Sb", "quadrupole_coupling_size_MHz": 13.9, "highest_NQR_line_MHz": 4.15}, "Sb3": {"Vzz_1e21_V_per_m2": 1.24, "asymmetry": 0.21, "isotope": "121Sb", "quadrupole_coupling_size_MHz": 16.3, "highest_NQR_line_MHz": 4.85}, "Sb4": {"Vzz_1e21_V_per_m2": 1.48, "asymmetry": 0.18, "isotope": "121Sb", "quadrupole_coupling_size_MHz": 19.4, "highest_NQR_line_MHz": 5.79}}}, "ground_state": {"method": "r²SCAN", "program": "dft", "energy_above_hull_meV_per_atom": 1, "magnetic_order": "none"}, "notes_on_the_results": {"notes": ["By Löwdin's projections, Bi1's p orbital along the axis of Vzz holds 1.23 electrons, and the two across it 1.23 each on average; Bi2's p orbital along the axis of Vzz holds 1.23 electrons, and the two across it 1.23 each on average; Bi4's p orbital along the axis of Vzz holds 1.23 electrons, and the two across it 1.23 each on average. These counts move charge from anions to cations, so they compare only between sites with like neighbours, and to about 0.03 electron. In our tests an imbalance of under 0.2 electron followed the gradient poorly.", "Where the asymmetry is near 1, Vzz's sign and axis say little.", "The remaining notes are on the crystal's structure and ground state.", "The ground state's band edges weren't searched for again with spin–orbit coupling, so its gap with that may be too wide.", "Without spin–orbit coupling, a narrow gap in r²SCAN of a compound of Sb, Te, Hg or Tl can be too wide as well as too narrow."]}, "run_times": {"this_property": ["r²SCAN single point with electric field gradients (24 atoms, 84 k-points, 800 eV cutoff): 69 s on 16 vCPUs (AMD EPYC).", "r²SCAN single point (24 atoms, 84 k-points): 47 s on 16 vCPUs (AMD EPYC).", "Together these used 31 vCPU-minutes."]}}